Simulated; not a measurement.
{"formula": "C16H13ClO2S", "space_group": "P-1", "property": "point defect", "of": {"defect": "H vacancy", "site": ["H", "2i", 0.3077, 0.9294, 0.0784]}, "method": {"name": "r²SCAN+rVV10 supercell at one k-point, searched from several starting structures in PBEsol, corrected for its size, and set against HSE06's band edges", "program": "VASP 6.6.1, with our DFT code for the band edges and the permittivity, and pydefect 0.10.1 for the correction"}, "notes": ["Charges from +3 to −1 were calculated, in a supercell of 132 atoms whose images lie 9.2 Å apart. There, at one mean-value k-point, away from Γ, VASP relaxed ten defect structures with PBEsol, and then, with r²SCAN+rVV10, the best at each charge that the defect held. A relaxation stops, often at its first step in the second functional, once it is predicted to gain under 4 meV more in the first or 8 meV in the second, and that gain is counted. One that runs out of steps may have up to 50 meV left. The size correction (after Kumagai and Oba) uses a static permittivity of 2.6 to 4.7 by axis. Of the 13 sites that H has, only three were calculated.", "The remaining notes are on the crystal's structure and ground state.", "In a crystal of molecules, the gap in r²SCAN+rVV10 was typically 35 to 45% narrower than by G₀W₀ in our tests."], "caution": "Some of these results are doubtful; see the notes after them.", "values": {"host_band_gap_eV": 3.48, "stable_charges": [0, -1], "further_charges_may_be_stable": true, "transition_levels": [{"charges": "0/-1", "above_valence_band_eV": null, "below_conduction_band_eV": null}], "formation_energy_with_fermi_level_at_valence_band_top_eV": {"0": 1.27, "-1": null}, "formation_energy_with_fermi_level_in_mid_gap_eV": 1.27, "growth_for_these_energies": {"chemical_potentials_from_elements_at_0_K_eV": {"H": -0.32}, "in_equilibrium_with": ["the phases into which the crystal would decompose, in its place", "elemental C", "solid CH₄ from the Materials Project"]}, "unpaired_electrons": {"0": 1, "-1": 0}}, "structure": {"cell": {"a": 8.394, "b": 7.443, "c": 10.994, "alpha": 90, "beta": 96.54, "gamma": 109.34}, "sites": [["C", "2i", -0.0142, 0.245, 0.4682], ["C", "2i", 0.0031, 0.2308, 0.2455], ["C", "2i", 0.0694, 0.8421, 0.8712], ["C", "2i", 0.0867, 0.8325, 0.6537], ["C", "2i", 0.0817, 0.7493, 0.4241], ["C", "2i", 0.0581, 0.3408, 0.6684], ["C", "2i", 0.0757, 0.3859, 0.7936], ["C", "2i", 0.2325, 0.9773, 0.8923], ["C", "2i", 0.248, 0.9718, 0.6743], ["C", "2i", 0.2031, 0.3881, 0.6072], ["C", "2i", 0.2395, 0.4768, 0.8498], ["C", "2i", 0.3101, 0.0487, 1.0197], ["C", "2i", 0.3203, 0.0416, 0.7919], ["C", "2i", 0.3195, 0.0395, 0.3364], ["C", "2i", 0.3662, 0.4789, 0.663], ["C", "2i", 0.3831, 0.5239, 0.7875], ["H", "2i", 0.0332, 0.644, 0.1562], ["H", "2i", -0.0005, 0.2113, 0.0514], ["H", "2i", 0.1266, 0.3418, 0.2593], ["H", "2i", 0.2388, 0.128, 0.0599], ["H", "2i", 0.2201, 1.0181, 0.2597], ["H", "2i", 0.3171, 0.0296, 0.5978], ["H", "2i", 0.3056, 0.1362, 0.4057], ["H", "2i", 0.4415, 0.1421, 1.0218], ["H", "2i", 0.3077, 0.9294, 0.0784], ["H", "2i", 0.4453, 0.1497, 0.8048], ["H", "2i", 0.4457, 0.0936, 0.3066], ["H", "2i", 0.4922, 0.4082, 0.1628], ["H", "2i", 0.5232, 0.4914, 0.3855], ["O", "2i", 0.1598, 0.3288, 0.4867], ["O", "2i", 0.3088, 0.6839, 0.301], ["S", "2i", 0.2987, 0.8122, 0.4026], ["Cl", "2i", 0.268, 0.5378, 1.006]], "relaxed_in": "r²SCAN+rVV10", "starting_structure": "a measured one from the Crystallography Open Database"}, "ground_state": {"method": "r²SCAN+rVV10", "program": "our DFT code", "energy_above_hull_meV_per_atom": 219, "magnetic_order": "none"}, "notes_on_the_results": {"notes": ["Aligned by the mean electrostatic potential, HSE06's valence-band top lies 0.32 eV below r²SCAN+rVV10's, and its conduction-band bottom 0.32 eV above r²SCAN+rVV10's, whose gap is 2.84 eV with the supercell's settings. Unless it is said below, a deep level stays put while those edges move, so its depth changes by that edge's shift.", "No positive state was found to be stable in the gap (though the crossing (+1/0) lies only 0.34 eV inside the valence band). It isn't clear whether one of its orbitals shifts with a band edge from r²SCAN to HSE06, which leaves its acceptor level (between 2.82 and 3.46 eV above the valence-band top) unsettled.", "At a charge of 0, with one unpaired electron, its nearest C (at first 1.09 Å away) moves about 0.15 Å outwards. At a charge of −1, its nearest C (at first 1.09 Å away) moves about 0.1 Å outwards.", "By these energies the crystal can't form from Cl₂, H₂ and O₂ at 1000 K and 1 bar (−1.20 eV for Cl, −0.71 eV for H and −1.10 eV for O), so, of the growths that its competing phases allow, the one that needs the least of those gases is taken, whether or not it is the best. These energies put the crystal 219 meV per atom above its competing phases of other formulas, so it is taken as level with them, which narrows the chemical potentials' range or fixes them.", "At a charge of −1 the defect can capture a hole from the valence-band top, which frees 2.82 eV. Its luminescence isn't settled, since its level (0/−1) turns on whether one of its orbitals moves with a band edge, which is in doubt, so these numbers are only for information. The atoms then move, by 1.2 amu^½ Å in mass-weighted distance, and give 0.21 eV to phonons, so the emission peaks at 2.60 eV. Of that relaxation, 0.05 eV is the correction for the cell's size, mostly for the ions' polarisation beyond it. The motion and its forces are only those within the cell. By the forces that set off that motion, the phonons' mean energy is 133 meV, and so the Huang–Rhys factor is 1.6. That makes the band 0.40 eV wide at half its height in the cold, and 0.40 eV at 300 K. The two states' parabolas cross 7.9 eV up, which is the classical barrier to capture without light. Any error in HSE06's gap passes into these energies.", "It didn't settle on every site, so a lower one may have been missed.", "The charge +1 would be stable if its energy weren't taken to move with the valence-band top from r²SCAN to HSE06. In our runs HSE06 gave about two thirds of such defects a positive charge, so any level near that band may be wrong, and +1 may be stable.", "These numbers aren't settled, and are only for information. With the Fermi level at the valence-band top, the formation energy came out at 1.61 eV at a charge of +1 and 4.08 eV at −1. Counted from the valence-band top, the runs put the level (0/−1) at 2.81 eV.", "No growth is in equilibrium with so unstable a crystal. Its own atoms' chemical potentials are on average 0.22 eV higher than those that are used, and one element's may be many times that, which would shift the formation energies, but not the levels.", "HSE06 often makes so wide a gap too narrow, by a few tenths of an eV or, in the widest, by over 2 eV, so levels may lie further from one edge or both than is given, and one just inside the true gap may be missed. The edges' error also passes into the formation energies of charged states, and of those with a shallow or localised carrier.", "The remaining notes are on the crystal's structure and ground state.", "The crystal's relaxation moved far from the starting structure.", "Its volume ends 6% smaller and its cell's b ends 8% shorter than in the measured structure from which it began. The calculation leaves out thermal and zero-point expansion."], "on_the_method": {"known_error": "This sort of defect wasn't checked systematically, but donors' levels deeper than 0.1 eV were 0.4 eV from measured ones on average, and anion vacancies' 0.6 eV; formation energies were 0.5 eV off for Schottky and Frenkel pairs, nearly all in halides, and a like calculation of neutral oxygen vacancies was 0.8 eV off."}}, "run_times": {"this_property": ["Our DFT code, r²SCAN single point, 2 runs (66 atoms): 13 s (18 k-points) and 26 s (60 k-points) on 16 vCPUs (Intel Xeon).", "Our DFT code, r²SCAN single point with band energies, 4 runs (66 atoms): from 11 s (40 k-points, bands at 4 k-points) to 43 s (18 k-points, bands at 96 k-points) on 16 vCPUs, summing to 91 s.", "Our DFT code, HSE06 single point with band energies (66 atoms, 18 k-points, bands at 2 k-points): 4.5 min on 32 vCPUs (Intel Xeon).", "Our DFT code, r²SCAN DFPT Γ-point phonons, permittivity and Born charges with their ground state (66 atoms, 24 k-points, further k-points of its own for the field's response): 3.0 min on 16 vCPUs (AMD EPYC).", "pydefect, finite-size charge corrections, 8 runs: 2 to 4 s each on 4 vCPUs (AMD EPYC), summing to 22 s.", "Its runs, timed or not, include those on the perfect crystal, and any on an element, but not those behind its hull of competing phases."]}}